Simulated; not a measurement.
{"formula": "LaFeSi", "space_group": "P4/nmm", "property": "plasma frequency and Fermi velocity", "method": {"name": "r²SCAN", "program": "The DFT code and BoltzTraP2 26.3.1", "known_error": "In our tests on 28 metals, its plasma frequencies missed the measured ones by 13% in the median and were mostly too high, most of all in the magnets Fe and FeSn, at 1.7 and 2.6 times the measured."}, "notes": ["BoltzTraP2 interpolated the bands from 952 irreducible k-points. The sums over the Fermi surface are at 300 K, without spin–orbit coupling, averaged over magnetic domains. The plasma frequency is Drude's, unscreened. All electrons are taken to have one mean free path λ, which isn't calculated. Correlations that make electrons heavier are left out.", "These are the figures of the magnetic order that is given, and can change much with that order.", "The remaining notes are on the crystal's structure and ground state.", "r²SCAN puts the magnetic metals Cr, Fe and Co too low in energy beside many of their compounds, so one that has been made can seem unstable, most of all where that element is among its competing phases.", "r²SCAN can give a metal moments that are too large, or that the real one lacks, and can choose the wrong order."], "caution": "The crystal's structure or ground state is in some doubt; see the notes after the results.", "structure": {"origin_choice": 2, "cell": {"a": 4.193, "c": 7.052}, "sites": [["La", "2c", 0.25, 0.25, 0.3192], ["Fe", "2a", 0.75, 0.25, 0], ["Si", "2c", 0.25, 0.25, 0.8273]], "relaxed_in": "r²SCAN", "starting_structure": "a calculated one from the Materials Project"}, "values": {"plasma_frequency_eV": 2.08, "rms_fermi_velocity_1e5_m_per_s": 2.12, "resistivity_times_mean_free_path_1e-16_ohm_m2": 27.0, "lowest_plasma_frequency_eV": 1.87, "highest_plasma_frequency_eV": 2.45, "resistivity_times_mean_free_path_along_best_axis_1e-16_ohm_m2": 19.8, "resistivity_times_mean_free_path_along_worst_axis_1e-16_ohm_m2": 32.9}, "ground_state": {"method": "r²SCAN", "program": "dft", "energy_above_hull_meV_per_atom": 62, "magnetic_order": "antiferromagnetic"}, "notes_on_the_results": {"notes": ["The plasma frequency is 1.87 eV in the ab plane and 2.45 along c, with a root mean square of 2.08.", "The resistivity times λ is 32.9 × 10⁻¹⁶ Ω m² in the ab plane and 19.8 along c, with a harmonic mean of 27.0.", "The remaining notes are on the crystal's structure and ground state.", "In its magnetic order, a distortion strains the crystal by up to 0.8%, which is averaged out in the structure that is given."]}, "run_times": {"this_property": ["r²SCAN single point with band energies, 8 runs (12 atoms, 400 k-points, spin-polarised): from 48 s (bands at 320 k-points) to 88 s (bands at 476 k-points) on 16 vCPUs (AMD EPYC), summing to 9.0 min.", "BoltzTraP2, band interpolation and Boltzmann transport, 4 runs (12 atoms, 16 bands): from 3 s (63 irreducible k-points) to 8 s (952 irreducible k-points) on 4 vCPUs, summing to 18 s.", "Together these used 2.4 vCPU-hours."]}}